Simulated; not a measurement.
{"formula": "NaLi2CoH6", "space_group": "P-3m1", "property": "relaxed structure and formation energy", "method": {"name": "r²SCAN", "program": "dft", "known_error": "On compounds other than oxides and halides in our tests, it missed measured formation enthalpies by 0.06 eV per atom and volumes by 1.6% on average. Its competing phases and elements may have used any of our builds. Put on one zero, their energies agreed within 0.13 meV per atom in nine of ten, but about one magnetic run in fifty ended in another state."}, "notes": ["A learned potential took the relaxation's first steps, and DFT finished it. No distortion of lower symmetry was looked for, except any that an order of spins or orbitals brings, so the crystal may be unstable against one.", "The hull is built from a list of measured and predicted phases of these elements, in the same method. Most of those were relaxed by a learned potential and then loosely by DFT, which in a few left the potential's cell as it was.", "In our tests the cohesive energies of 22 transition metals missed by 0.4 eV per atom on average, and a compound carries its elements' errors in proportion.", "The formation energy leaves out zero-point energy, which matters with so much hydrogen.", "Our list of phases has no other structure of this formula, so none was compared.", "The gap in r²SCAN is typically 20 to 30% too narrow, by our tests."], "structure": {"cell": {"a": 4.63, "c": 5.579}, "sites": [["Na", "1a", 0, 0, 0], ["Li", "2d", "1/3", "2/3", 0.4391], ["Co", "1b", 0, 0, 0.5], ["H", "6i", 0.1541, 0.8459, 0.6611]], "relaxed_in": "r²SCAN", "before_relaxation": {"source": "a calculated one from the Alexandria database", "space_group": "P-3m1", "cell": {"a": 4.583, "c": 5.571}, "sites": [["Na", "1a", 0, 0, 0], ["Li", "2d", "1/3", "2/3", 0.4312], ["Co", "1b", 0, 0, 0.5], ["H", "6i", 0.1568, 0.8432, 0.6628]]}}, "values": {"formation_energy_eV_per_atom": -0.334, "energy_above_hull_meV_per_atom": 34, "cohesive_energy_eV_per_atom": 2.63, "band_gap_eV": 2.44, "gap_is_direct": true, "least_direct_gap_eV": 2.44, "density_g_per_cm3": 1.63, "volume_Å3_per_atom": 10.36, "magnetic_order": "none", "dimensions_of_bonding": 3, "is_polar": false, "nearest_neighbours_Å": {"Co–H": 1.53, "Li–H": 1.9, "Na–H": 2.26}, "neighbours": {"Na": "6 H at 2.26 Å", "Li": "9 H (3 at 1.90 and 6 at 2.38 Å)", "Co": "6 H at 1.53 Å [CoH₆ octahedron]", "H": "1 Co at 1.53 Å, 3 Li (1 at 1.90 and 2 at 2.38 Å) and 1 Na at 2.26 Å"}, "shortest_distances_of_other_pairs_Å": {"Li–Co": 2.69, "Li–Li": 2.76, "Na–Co": 2.79, "Na–Li": 3.63}, "lowest_mixture_of_other_formulas": [{"formula": "Li3CoH6", "space_group": "P-31c", "share_of_atoms": 0.5, "formation_energy_eV_per_atom": -0.389, "structure_is_from": "our own calculations"}, {"formula": "Na2LiCoH6", "space_group": "P-3m1", "share_of_atoms": 0.5, "formation_energy_eV_per_atom": -0.346, "structure_is_by_analogy": true}], "energy_above_that_mixture_meV_per_atom": 34}, "notes_on_the_results": {"notes": ["Through its 6 H, Na shares faces with 2 Co, edges with 6 Li, and corners with 6 Li. Through its 9 H, Li shares faces with 3 Li and 3 Co, edges with 3 Na, and corners with 3 Na and 6 Li. Through its 6 H, Co shares faces with 2 Na and 6 Li.", "The formation energy is relative to bcc Na, bcc Li, ferromagnetic fcc Co (lower in r²SCAN than its usual form) and H₂ molecules.", "The relaxed crystal is itself among the listed phases, one from Alexandria.", "No moments survive from a start with parallel spins.", "The band gap is direct, at L. The valence bands are as high at M, to within 0.01 eV."]}, "run_times": {"relaxation_and_ground_state": ["The learned potential PET-OMat, first guess at the structure, which DFT may not use (10 atoms): 12 s on 4 vCPUs (Intel Xeon).", "r²SCAN single point, 2 runs (10 atoms): 6 s (100 k-points, spin-polarised) and 6 s (448 k-points) on 4 vCPUs (Intel Xeon).", "r²SCAN relaxation (10 atoms, 100 k-points, 5 steps): 7 s on 4 vCPUs (Intel Xeon).", "r²SCAN single point with band energies, 2 runs (10 atoms, 100 k-points): 4 s (bands at 75 k-points) and 4 s (bands at 30 k-points) on 4 vCPUs (Intel Xeon).", "Together these used 2.6 vCPU-minutes."]}}